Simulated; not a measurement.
{"formula": "Y6C2NSe3", "space_group": "C2/m", "property": "plasma frequency and Fermi velocity", "method": {"name": "r²SCAN", "program": "The DFT code and BoltzTraP2 26.3.1", "known_error": "In our tests on 28 metals, its plasma frequencies missed the measured ones by 13% in the median and were mostly too high, most of all in the magnets Fe and FeSn, at 1.7 and 2.6 times the measured."}, "notes": ["BoltzTraP2 interpolated the bands from 1902 irreducible k-points. The sums over the Fermi surface are at 300 K, without spin–orbit coupling. The plasma frequency is Drude's, unscreened. All electrons are taken to have one mean free path λ, which isn't calculated. Correlations that make electrons heavier are left out."], "structure": {"cell": {"a": 6.47, "b": 11.207, "c": 6.87, "beta": 108.3}, "sites": [["Y", "4i", 0.2657, 0, 0.797], ["Y", "8j", 0.2342, 0.1666, 0.2026], ["C", "4g", 0, 0.3332, 0], ["N", "2a", 0, 0, 0], ["Se", "2d", 0, 0.5, 0.5], ["Se", "4h", 0, 0.1669, 0.5]], "relaxed_in": "r²SCAN", "starting_structure": "a calculated one from the Alexandria database"}, "values": {"plasma_frequency_eV": 3.15, "rms_fermi_velocity_1e5_m_per_s": 6.34, "resistivity_times_mean_free_path_1e-16_ohm_m2": 31.9, "lowest_plasma_frequency_eV": 2.75, "highest_plasma_frequency_eV": 3.37, "resistivity_times_mean_free_path_along_best_axis_1e-16_ohm_m2": 28.5, "resistivity_times_mean_free_path_along_worst_axis_1e-16_ohm_m2": 38.4}, "ground_state": {"method": "r²SCAN", "program": "dft", "energy_above_hull_meV_per_atom": 7, "magnetic_order": "none"}, "notes_on_the_results": {"notes": ["The plasma frequency is 3.37 eV at 6° from a, 3.28 along b and 2.75 at 6° from the normal to the ab plane, with a root mean square of 3.15. On their own k-mesh, these sums have 0.19 states per eV and atom at the Fermi level.", "The resistivity times λ is 28.5 × 10⁻¹⁶ Ω m² at 9° from the normal to the bc plane, 30.3 along b and 38.4 at 9° from c, with a harmonic mean of 31.9."]}, "run_times": {"this_property": ["r²SCAN single point with band energies, 7 runs (12 atoms, 192 k-points): from 13 s (bands at 100 k-points) to 62 s (bands at 1,902 k-points) on 16 vCPUs (AMD EPYC), summing to 3.1 min.", "BoltzTraP2, band interpolation and Boltzmann transport, 4 runs (12 atoms, 3 bands): from 3 s (100 irreducible k-points) to 15 s (1,902 irreducible k-points) on 4 vCPUs (AMD EPYC), summing to 25 s.", "Together these used 51 vCPU-minutes."]}}